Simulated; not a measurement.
{"formula": "Mn3Ir", "space_group": "Pm-3m", "property": "dilute substitutional solute", "of": {"solute": "Al"}, "method": {"name": "r²SCAN supercell, relaxed in a fixed cell and corrected for its strain", "program": "dft", "known_error": "In pure non-magnetic metals, plain r²SCAN missed 22 measured heats of solution by 0.13 eV on average and up to 0.5, 32 changes of volume by 0.6 Å³ and up to 3.8, with transition metals' the worst, and 18 bindings with a vacancy by 0.07 eV and up to 0.2, and all three heats at saturation were 0.3 to 0.7 eV too high; no compound was checked; no magnet was checked in this functional."}, "notes": ["One atom of Al took the place of one of Mn or Ir in a ferrimagnetic supercell of 64 atoms that repeats every 10.7 Å, and the atoms were relaxed in the fixed cell. Each of three unlike sites was calculated.", "No site between the atoms was calculated. Each relaxation kept its starting symmetry, so a lower form with less would have been missed. Zero-point motion and the entropy of vibrations are left out.", "The values leave out spin–orbit coupling.", "The remaining notes are on the crystal's structure and ground state.", "r²SCAN can give a metal moments that are too large, or that the real one lacks, and can choose the wrong order.", "r²SCAN's large moments on Mn made several metals' volumes over 5% too large in our tests."], "caution": "The crystal's structure or ground state is in some doubt; see the notes after the results.", "values": {"replaces": "Mn", "heat_of_solution_from_its_element_eV": -0.95, "chemical_potential_of_the_replaced_atom_for_that_heat_from_its_element_eV": -0.23, "heat_of_solution_at_saturation_eV": 0.04, "change_of_volume_Å3_per_solute_atom": -0.3}, "structure": {"cell": {"a": 3.817}, "sites": [["Mn", "3c", 0, 0.5, 0.5], ["Ir", "1a", 0, 0, 0]], "relaxed_in": "r²SCAN", "starting_structure": "a calculated one from the Alexandria database"}, "ground_state": {"method": "r²SCAN", "program": "dft", "energy_above_hull_meV_per_atom": 0, "magnetic_order": "ferrimagnetic"}, "notes_on_the_results": {"notes": ["Its heat of solution on Mn is −0.95 eV, counted from fcc Al (space group Fm-3m), so dissolving it gives off heat. That is for the growth of the host that favours the solute most, with a chemical potential, counted from the element at 0 K, of −0.23 eV for Mn, in equilibrium with solid Mn₂Ir from Alexandria. It would be −0.68 eV on Mn and −0.52 eV on Ir, in the growth that favours each. At saturation the heat on Mn is 0.04 eV, with chemical potentials, counted from the elements at 0 K, of −0.76 eV for Al and 0.00 eV for Mn, in equilibrium with elemental Mn and solid MnIr₂Al₄ from Alexandria. The higher that is, the less dissolves.", "Relaxing moves the nearest atoms: 8 Mn by 0.02 Å outwards on average; 4 Ir by 0.03 Å inwards on average. By the cell's stress and the host's bulk modulus, each atom of Al would shrink the crystal by 0.3 Å³, or 2% of a mean atom's volume. The Al has next to no moment. It changes the crystal's net moment by −4.24 μB.", "The remaining notes are on the crystal's structure and ground state.", "A non-collinear magnetic order, of which none was calculated, is likely to be lower.", "In its magnetic order, a distortion strains the crystal by up to 2.2%, which is averaged out in the structure that is given."]}, "run_times": {"this_property": ["Choice of a supercell: 3 s on 16 vCPUs (AMD EPYC).", "r²SCAN single point, 3 runs (4 atoms, 3,072 k-points, spin-polarised): 15 to 20 s each on 4 vCPUs (AMD EPYC), summing to 51 s.", "r²SCAN single point, 3 runs (64 atoms, 192 k-points, spin-polarised): 2.2 to 4.2 min each on 16 vCPUs (AMD EPYC), summing to 9.0 min.", "r²SCAN relaxation in a fixed cell, 6 runs (64 atoms, 16 k-points, spin-polarised): from 45 s to 68 s (both of those: 4 steps) on 16 vCPUs (AMD EPYC), summing to 5.5 min.", "Together these used 3.9 vCPU-hours.", "Its runs, timed or not, include those on the perfect crystal, but not any shared ones behind its elements' energies and its competing phases."]}}